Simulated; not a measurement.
{"formula": "Rb2UO2Cl4", "space_group": "C2/m", "property": "band gap", "method": {"name": "HSE06, without phonons or spin–orbit coupling, but for the values that name the coupling", "program": "dft", "known_error": ""}, "notes": ["HSE06's band edges were sought on its k-mesh, at points where the ground state's bands lie at or near their edges, and where its own levels pointed to a narrower gap. So a place that symmetry doesn't fix is usually taken from those bands, and is only rough.", "The change that spin–orbit coupling makes to the gap is from HSE06 made self-consistent with it.", "Coordinates of k are in the reciprocal axes of the conventional cell."], "structure": {"cell": {"a": 11.343, "b": 7.479, "c": 5.557, "beta": 100.81}, "sites": [["Rb", "4i", 0.3344, 0, 0.681], ["U", "2a", 0, 0, 0], ["O", "4i", 0.1239, 0, 0.2501], ["Cl", "8j", 0.1058, 0.2597, 0.7892]], "relaxed_in": "r²SCAN+rVV10", "starting_structure": "a calculated one, made by putting other elements into a structure from the Materials Project or the Crystallography Open Database and relaxing it with the learned potential PET-OMat"}, "values": {"band_gap_eV": 4.05, "gap_type": "indirect, but nearly direct", "valence_top_at": "zone-boundary point k = (1, 0, 0)", "conduction_bottom_at": "zone-boundary point k = (0.5, 0.5, 0)", "least_direct_gap_eV": 4.07, "least_direct_gap_at": "near k = (0, 0.4, 0)", "band_gap_with_spin_orbit_eV": 3.75, "gap_type_with_spin_orbit": "direct, or nearly so", "least_direct_gap_with_spin_orbit_eV": 3.75}, "ground_state": {"method": "r²SCAN+rVV10", "program": "dft", "energy_above_hull_meV_per_atom": 0, "band_gap_eV": 2.48, "band_gap_with_spin_orbit_eV": 2.23, "magnetic_order": "none"}, "notes_on_the_results": {"notes": ["A uranyl group also absorbs light from about 2.5 eV (Skrodzki et al., 2018, Sci. Rep. 8, 11629), by an excitation within the group, which a band gap leaves out."]}, "run_times": {"this_property": ["HSE06 single point with band energies, 2 runs (9 atoms): 36 s (18 k-points, bands at 4 k-points) and 49 s (50 k-points, bands at 6 k-points) on 16 vCPUs.", "HSE06+SOC single point with band energies (9 atoms, 18 k-points, bands at 4 k-points): 4.9 min on 16 vCPUs (Intel Xeon).", "Together these used 1.7 vCPU-hours."]}}